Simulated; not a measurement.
{"formula": "La3SbO3", "space_group": "C2/m", "property": "point defect", "of": {"defect": "O on Sb's site"}, "method": {"name": "DD-RSH-CAM supercell at one k-point, with the atoms held where r²SCAN left them after a search in PBEsol, and corrected for its size", "program": "Our DFT code for the hybrid's energies, with VASP 6.6.1 for the search and the defect's orbitals, our DFT code for the band gap and the permittivities, and pydefect 0.10.1 for the correction", "known_error": "This sort of defect wasn't checked systematically, but donors' levels deeper than 0.1 eV were 0.4 eV from measured ones on average, and anion vacancies' 0.2 eV. Those checks against measurement, and any on this hybrid's levels in the notes, took its energies from VASP, and weren't repeated with our DFT code's, which are used here."}, "notes": ["Charges from +1 to −3 were calculated, in a supercell of 70 atoms whose images lie 12.4 Å apart. There, at one mean-value k-point, away from Γ, VASP relaxed 19 defect structures with PBEsol, and then, with r²SCAN, the best at each charge that the defect held. A relaxation stops, often at its first step in the second functional, once it is predicted to gain under 4 meV more in the first or 8 meV in the second, and that gain is counted. One that runs out of steps may have up to 50 meV left. The size correction (after Kumagai and Oba) uses a static permittivity of 23 to 31 by axis.", "In our tests on nine oxides of Zn, Cd or main-group metals, DD-RSH-CAM's gap was always wider than the measured one, by 0.7 eV on average. So this gap may be too wide, and levels may lie nearer one edge or both than is given."], "caution": "Some of these results are doubtful; see the notes after them.", "structure": {"cell": {"a": 13.893, "b": 4.123, "c": 12.379, "beta": 118.66}, "sites": [["La", "4i", 0.1192, 0, 0.4442], ["La", "4i", 0.1279, 0, 0.8989], ["La", "4i", 0.3462, 0, 0.7933], ["Sb", "4i", 0.377, 0, 0.317], ["O", "4i", 0.064, 0, 0.2024], ["O", "4i", 0.3104, 0, 0.589], ["O", "4i", 0.3392, 0, 0.9883]], "relaxed_in": "r²SCAN", "starting_structure": "a measured one from the Crystallography Open Database"}, "values": {"host_band_gap_eV": 1.42, "stable_charges": null, "transition_levels": [{"charges": "+1/0", "above_valence_band_eV": 0.43, "below_conduction_band_eV": 0.98}, {"charges": "0/-2", "above_valence_band_eV": null, "below_conduction_band_eV": null}, {"charges": "-2/-3", "above_valence_band_eV": null, "below_conduction_band_eV": null}]}, "ground_state": {"method": "r²SCAN", "program": "our DFT code", "energy_above_hull_meV_per_atom": 0, "magnetic_order": "none"}, "notes_on_the_results": {"notes": ["VASP then ran DD-RSH-CAM on five of the defect's structures and on the perfect cell, with the atoms held. Those are the states that were stable in r²SCAN or might become so, and the hybrid hasn't tested any other charge. The valence-band top is the perfect cell's highest level, moved by r²SCAN's step from its k-point to the true top, and the gap of 1.4 eV is DD-RSH-CAM's by our DFT code. These values leave out spin–orbit coupling, which narrows the ground state's gap by 0.03 eV. DD-RSH-CAM's share of exact exchange falls from 100% at short range to 12% at long range, which is the inverse of the crystal's electronic permittivity, and is half way between at 0.4 Å. Our DFT code then ran each of VASP's DD-RSH-CAM supercells again, with its own PAW files, starting from VASP's spins, and sought no other spin. The hybrid's energies and forces, the potentials for its size corrections and the perfect cell's levels are all our DFT code's. VASP's runs give only the shapes and heights of the defect's orbitals, which decide whether a state counts, and the atoms' shares of the spin.", "The study in r²SCAN has these doubts. At a charge of −2, but for the move of the conduction-band bottom to HSE06's, electrons are bound hardly more deeply than in the perfect crystal, if at all, and may lie on the host. So that charge isn't counted. The closed shell at a charge of −1 came out unstable beside a stable open one, from whose structure it wasn't started. So a lower form or spin of it may have been missed, and its energy and levels aren't settled. That charge may be the lowest in mid-gap, so the energy there isn't settled. Whether a charge more negative than −1 is stable isn't known, since that turns on an energy that this method can't give. The hybrid ran only on its structures, so a level beside a charge of −1 and −2 isn't settled here either.", "As the Fermi level rises through the gap, the defect's charge seems to go from +1 to 0, then −2, then −3. (+1/0) lies 0.43 eV above the valence-band top and 0.98 eV below the conduction-band bottom. (0/−2) isn't settled, and came out 0.75 eV above the valence-band top and 0.67 eV below the conduction-band bottom. It takes more than one electron at once (negative U), and there the charge −1 lies 0.18 eV higher. (−2/−3) isn't settled, and came out 1.23 eV above the valence-band top and 0.19 eV below the conduction-band bottom.", "Counting from the valence-band top, the study from r²SCAN's energies, in HSE06's gap of 1.3 eV, has (+1/0) at 0.44 eV; (0/−2) at 0.67 eV; (−2/−3) at 1.09 eV. That puts (+1/0) 0.86 eV, (0/−2) 0.63 eV and (−2/−3) 0.21 eV below HSE06's conduction-band bottom. Not all of that study's levels are settled. That study's figures are by VASP.", "At a charge of +1, it has 5 La at 2.48 to 2.94 Å and 6 O at 2.82 to 4.09 Å, where Sb had 8 La at 3.35 to 3.60 Å and 10 O at 3.84 to 4.08 Å (of which 4 La are now 4.96 to 5.25 Å away and 4 O are now 4.55 to 5.39 Å away), and lies 2.0 Å off the site. At a charge of 0, with one unpaired electron and 60% of the atoms' spin on four La, it has 5 La at 2.35 to 3.42 Å and 6 O at 2.85 to 4.23 Å, where Sb had 8 La at 3.35 to 3.60 Å and 10 O at 3.84 to 4.08 Å (of which 4 La are now 4.97 to 5.56 Å away and 4 O are now 4.70 to 5.47 Å away), and lies 2.3 Å off the site, and one O atom has moved 1.2 Å away from the defect's site. At a charge of −2, with one unpaired electron, it has 4 La at 2.27 to 3.31 Å and 4 O at 2.81 to 3.39 Å, where Sb had 8 La at 3.35 to 3.60 Å and 10 O at 3.84 to 4.08 Å (of which 5 La are now 3.70 to 5.77 Å away and 6 O are now 4.27 to 5.67 Å away), and lies 2.5 Å off the site, and 2 O atoms have moved 1.0 to 1.3 Å off their sites. At a charge of −3, it has 4 La at 2.23 to 3.37 Å and 4 O at 2.74 to 3.44 Å, where Sb had 8 La at 3.35 to 3.60 Å and 10 O at 3.84 to 4.08 Å (of which 5 La are now 3.80 to 5.87 Å away and 6 O are now 4.32 to 5.78 Å away), and lies 2.6 Å off the site, and 2 O atoms have moved 1.0 to 1.4 Å off their sites.", "Much of the conduction-band bottom lies on La, whose 4f levels r²SCAN misplaces, so the defect's levels are less sure than usual. That near the conduction-band bottom, and at so high a charge, (−2/−3) may not lie in the gap at all, given the error of the correction for the cell's size.", "At a charge of +1, 0, −2 and −3 it has moved so far that it is really an interstitial beside a vacancy. Only the nearest neighbours are listed, so longer bonds may be left out.", "The remaining notes are on the crystal's structure and ground state.", "At its size, the gap in r²SCAN is typically 20 to 40% too narrow, by our tests, and can be under half the real one."]}, "run_times": {"this_property": ["Our DFT code, r²SCAN DFPT permittivity and Born charges with their ground state (14 atoms, 80 k-points, 405-point k-mesh for the density and further k-points of its own for the field's response): 2.8 min on 16 vCPUs (AMD EPYC).", "Our DFT code, RPA@r²SCAN dielectric matrix at one q-point with its ground state (14 atoms, 3 k-points, 1,298 empty bands, 150 eV screening cutoff): 30 s on 16 vCPUs (AMD EPYC).", "Our DFT code, DD-RSH-CAM single point (14 atoms, 54 k-points): 3.9 min on 16 vCPUs (AMD EPYC).", "Our DFT code, DD-RSH-CAM's screened stand-in single point with band energies (14 atoms, 54 k-points, bands at 4 k-points): 5.1 min on 16 vCPUs (AMD EPYC).", "Our DFT code, HSE06 single point with band energies (14 atoms, 54 k-points, bands at 4 k-points): 6.5 min on 16 vCPUs (AMD EPYC).", "Our DFT code, r²SCAN single point with band energies (14 atoms, 100 k-points, bands at 4 k-points): 23 s on 4 vCPUs (AMD EPYC).", "Our DFT code, r²SCAN DFPT Γ-point phonons, permittivity and Born charges with their ground state (14 atoms, 80 k-points, 405-point k-mesh for the density and further k-points of its own for the field's response): 3.0 min on 16 vCPUs (AMD EPYC).", "pydefect, finite-size charge corrections, 24 runs: 2 to 4 s each on 4 vCPUs, summing to 61 s.", "pydefect, finite-size charge corrections, 4 runs: 3 to 5 s each on 16 vCPUs (AMD EPYC), summing to 14 s.", "Our DFT code, DD-RSH-CAM single point of a supercell, 5 runs (70 atoms, 1 k-point): from 94 s to 10 min (spin-polarised) on 16 vCPUs (Intel Xeon), summing to 19 min.", "Our DFT code, DD-RSH-CAM single point of a supercell (70 atoms, 1 k-point): 6.5 min on 4 vCPUs (Intel Xeon).", "Its runs, timed or not, include those on the perfect crystal, and the semilocal search for the defect's structures."]}}